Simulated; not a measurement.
{"step": "Rh(MeCp)* + O* → Rh* + cyclo[C(CH3)(O)CHCHCHCH]*", "abbreviations": {"MeCp": "methylcyclopentadienyl, C6H7"}, "face": "Rh(100)", "about": "Part of a network of reactions for the thermal atomic layer deposition of Rh on itself. The slab was cut from the crystal at rev-vdW-DF2's lattice (a = 3.811 Å), and is 7.6 Å thick, with its lowest 60% of atoms held. In rev-vdW-DF2 its surface energy is 14% above that of the lowest face that was tried, (111). In rev-vdW-DF2's tests of this slab with Cl, CO and an adatom, a finer k-mesh than the energies' moved an energy of adsorption by up to 0.01 eV (0.6%), a wider cell (where the site was the same) by 0.007 eV (0.4%), and more held layers by 0.02 eV (1.1%), where the percentages are of those energies' mean size.", "method": "Plane-wave PAW DFT in our DFT code. rev-vdW-DF2 made the structures and vibrations, from starts that learned potentials proposed, and r²SCAN+rVV10, optB88-vdW and RPBE are single points on those structures. optB88-vdW is close kin to rev-vdW-DF2, so their agreement shows little, and RPBE has no dispersion, so it binds large fragments too weakly. A star marks what is adsorbed. Each fragment is alone in its cell on a clean face, where a film that grows is crowded and rough. Energies are electronic, with no zero-point energy unless they say so. The slab is Rh80, with its lowest 48 atoms held, in a cell of 1.16 nm² by 25 Å, with a dipole correction. Its k-mesh is 2×2 shifted for structures and 3×3 for energies, which are extrapolated from a Gaussian smearing of 0.2 eV. Each energy had a search for lower electronic states. rev-vdW-DF2's also tested for a magnet, and the other methods have spin only where it found one. Wavenumbers are with the slab held still, so by the reduced mass the stretch of a bond to one of its atoms is too low, by up to about half where that atom is much the lighter. Reactants and products are each at their lowest found, and apart, from runs that aren't among those timed here. Atoms count as bonded within 1.22 times the sum of their covalent radii plus 0.1 Å, and hollows of different stacking aren't told apart.", "search": "The learned potential PET-MAD began 64 scans, and refined the lowest. Another learned potential climbed from 32 copies of the lowest tops. A second search began from a low pose of Rh(MeCp)* that DFT had relaxed. DFT tried 3 of the lowest paths, and a lower one may exist. Moves between sites and conformers are taken to be faster than the step. One calculator jumped between all these structures, which is the likely cause of any warning on its trajectory's energy.", "known_errors": ["Against 15 barriers of small molecules on Ru, Rh, Ir and NiAl, derived from measurements (three are those of functionals that match molecular beams, one of them RPBE), the mean absolute error was 0.41 eV (46% of the mean size) in rev-vdW-DF2, 0.50 (55%) in r²SCAN+rVV10, 0.35 (39%) in optB88-vdW and 0.16 (18%) in RPBE. On average rev-vdW-DF2 put the 7 from the gas 0.56 eV (77%) too low, the 5 splittings on the surface 0.29 eV (31%) too low and the 3 recombinations 0.28 eV (22%) too high. In rev-vdW-DF2, 29 differences between them of over 0.2 eV (0.87 on average) were 58% off, and 86% had the right sign. So rev-vdW-DF2 missed our pass mark (0.2 eV and 25%, with differences under 50% off and 85% right in sign). RPBE met it. Trends between faces are barely tested. No measured case had a halogen, a precursor or a large ligand, or was on Mo or a silicide.", "In all 26 whole reactions that were checked against tabulated enthalpies (of metal halides, carbonyls and RuO₄), all four methods put the way from the gaseous precursor to the film too far uphill, by a mean 1.6 to 1.9 eV a molecule (47% to 57% of the mean size). Their spread doesn't show this error, and how it's shared among the steps is unknown.", "A random 162 steps were searched again on PET-MAD alone, about three times as hard and from another seed. In rev-vdW-DF2 its top was over 0.1 eV lower (about 14% of a typical barrier) in 24, and that much higher in 11. Only 10 of the lower ones were converged saddles that lead to the products, and those were at most 0.5 eV lower.", "As a test of the program alone, VASP made r²SCAN+rVV10 single points on the same structures for 1099 steps of smaller fragments without spin. Its barriers differed from our DFT code's by a mean 0.004 eV (0.6% of their mean size), and by at most 0.03."], "outcome": "The top is a saddle that was converged on DFT's forces, with a negative curvature along its mode. DFT relaxations from its two sides gave the structures before and after it. Those could stop at 0.05 eV/Å, so either may be a shelf and no true minimum. It's the highest point of a path of several stages, not all of which DFT followed.", "top_above_the_reactants_eV": {"rev-vdW-DF2": 1.81, "r²SCAN+rVV10": 2.06, "optB88-vdW": 1.71, "RPBE": 1.46, "range": "0.60 eV, 34% of their mean size (0.35 eV without RPBE)"}, "reaction_energy_eV": {"rev-vdW-DF2": 0.56, "r²SCAN+rVV10": 0.69, "optB88-vdW": 0.5, "RPBE": 0.31, "range": "0.38 eV, 74% of their mean size (0.19 eV without RPBE)", "signs": "agree"}, "rates": {"about": "By transition-state theory, at kT/h over the highest in free energy of the top and the two sides, with no tunnelling, diffusion or count of equivalent paths. Where two fragments meet, a constant is per site, and is to be multiplied by both coverages. The adsorbate's atoms vibrate harmonically on a rigid slab, with imaginary modes and those under 50 cm⁻¹ raised to that, which understates the entropy of what is loosely bound.", "°C": [200, 300, 400], "forward": {"rev-vdW-DF2_zero_point_change_to_the_top_eV": 0.05, "rev-vdW-DF2_prefactor_over_the_top_at_300_°C_per_s": "4.9e+12", "log10_rate_constant_per_s": {"rev-vdW-DF2": [-7.1, -3.6, -1.2], "r²SCAN+rVV10": [-9.7, -5.8, -3.1], "optB88-vdW": [-6.0, -2.7, -0.4], "RPBE": [-3.3, -0.5, 1.4], "range": [6.4, 5.3, 4.5], "range_without_RPBE": [3.7, 3.1, 2.7]}}, "backward": {"rev-vdW-DF2_zero_point_change_to_the_top_eV": -0.06, "rev-vdW-DF2_prefactor_over_the_top_at_300_°C_per_s": "2.5e+13", "log10_rate_constant_per_s": {"rev-vdW-DF2": [0.7, 2.9, 4.6], "r²SCAN+rVV10": [-0.6, 1.9, 3.7], "optB88-vdW": [1.1, 3.3, 4.9], "RPBE": [1.7, 3.8, 5.3], "range": [2.3, 1.9, 1.6], "range_without_RPBE": [1.7, 1.4, 1.2]}}}, "in_rev-vdW-DF2": {"apart": {"Rh(MeCp)*": "Rh to 4 Rh; C to 1 Rh (×5)", "O*": "O to 4 Rh", "Rh*": "Rh to 4 Rh", "cyclo[C(CH3)(O)CHCHCHCH]*": "O to 2 Rh; C to 1 Rh (×4)"}, "along_the_path": {"before": {"eV_against_the_top_on_the_structures_mesh": -1.63, "parting_Rh1–C9_Å": 2.21, "forming_C6–O15_Å": 3.94, "bonded": "Rh to 4 Rh; O to 4 Rh"}, "top": {"eV_against_the_top_on_the_structures_mesh": 0.0, "parting_Rh1–C9_Å": 2.1, "forming_C6–O15_Å": 2.02, "bonded": "Rh to 4 Rh; C to 1 Rh; O to 2 Rh"}, "after": {"eV_against_the_top_on_the_structures_mesh": -0.99, "parting_Rh1–C9_Å": 2.16, "forming_C6–O15_Å": 1.44, "bonded": "Rh to 4 Rh; C to 1 Rh; C to 2 Rh; H to 1 Rh; O to 2 Rh"}}, "at_the_top": {"bonds_to_the_slab_Å": {"Rh1–Rh(s)": [2.53, 2.53, 2.57, 2.65], "C13–Rh(s)": [2.17], "O15–Rh(s)": [1.94, 1.95]}, "own_bonds_Å": {"C2–C6": 1.49, "Rh1–C7": 2.4, "C6–C7": 1.44, "Rh1–C9": 2.1, "C7–C9": 1.43, "Rh1–C11": 2.23, "C9–C11": 1.43, "C6–C13": 1.5, "C11–C13": 1.48}, "bader_charge_e": -0.5, "bader_charges_e": {"Rh1": 0.14, "C2": 0.04, "C6": 0.11, "C7": -0.07, "C9": -0.1, "C11": -0.08, "C13": -0.11, "O15": -0.74}, "work_function_eV": {"clean": 5.37, "with_it": 4.39}, "d_band_centre_of_the_bonded_atoms_when_clean_eV": -1.69, "largest_move_of_a_slab_atom_Å": 0.23, "wavenumbers_cm-1": "293i 71 89 98 126 149 172 205 232 241 262 336 372 428 476 556 576 640 743 774 799 808 849 881 933 962 980 1025 1027 1148 1201 1233 1315 1344 1350 1377 1411 1415 2888 2945 2952 3025 3096 3118 3123", "structure_Å": "Rh1 0.00 0.00 1.77; C2 4.11 -0.01 3.31; H3 4.30 0.67 4.16; H4 4.83 0.25 2.51; H5 4.30 -1.04 3.63; C6 2.71 0.18 2.84; C7 1.57 -0.36 3.54; H8 1.59 -1.32 4.07; C9 0.56 0.64 3.69; H10 -0.26 0.63 4.40; C11 0.93 1.73 2.82; H12 0.43 2.70 2.79; C13 2.27 1.49 2.26; H14 3.00 2.31 2.28; O15 2.92 -1.28 1.45; Rh(s) -1.23 -1.37 0.03; Rh(s) -1.23 1.36 0.03; Rh(s) 1.46 -1.39 0.17; Rh(s) 1.59 1.42 0.20; Rh(s) 4.28 -1.34 0.08"}}, "notes_on_the_results": {"doubts": ["Rh(MeCp)* has a ligand that touches its Rh only by another atom than the usual C, which is 3.08 Å away.", "Rh(MeCp)* has a ring that lies on the slab, and holds its Rh by only one carbon, so it's well on the way to splitting."]}, "run_times": ["a search for a fragment's poses with the learned potential PET-MAD (94 atoms): 738 s on 16 vCPUs (AMD EPYC).", "a search for a step's saddles with the learned potential PET-MAD, 2 runs (95 atoms): 3,436 to 5,958 s each on 16 vCPUs (AMD EPYC, Intel Xeon).", "rev-vdW-DF2 search for a saddle and its ends in our DFT code, with the learned potential PET-MAD choosing the steps, 2 runs (95 atoms): 968 to 4,745 s each on 16 vCPUs (AMD EPYC).", "rev-vdW-DF2 relaxation of a slab in our DFT code (80 atoms): 67 s on 16 vCPUs (Intel Xeon).", "rev-vdW-DF2 single point on a slab in our DFT code, with a search for lower electronic states, 3 runs (80 to 95 atoms): 36 to 509 s each on 16 vCPUs (AMD EPYC).", "r²SCAN+rVV10 single point on a slab in our DFT code, with a search for lower electronic states, 2 runs (80 to 95 atoms): 157 to 225 s each on 16 vCPUs (AMD EPYC).", "optB88-vdW single point on a slab in our DFT code, with a search for lower electronic states, 2 runs (80 to 95 atoms): 129 to 240 s each on 16 vCPUs (Intel Xeon).", "RPBE single point on a slab in our DFT code, with a search for lower electronic states, 2 runs (80 to 95 atoms): 62 to 153 s each on 16 vCPUs (AMD EPYC, Intel Xeon).", "searches for saddles and their ends with a learned potential, and not DFT (95 atoms): 9 s on one shared H100.", "rev-vdW-DF2 relaxation of a held top in our DFT code, with the learned potential PET-MAD choosing the steps (95 atoms): 143 s on 16 vCPUs (AMD EPYC).", "rev-vdW-DF2 force constants of an adsorbate by finite differences in our DFT code, 3 runs (95 atoms): 612 to 948 s each on 16 vCPUs (AMD EPYC, Intel Xeon)."]}